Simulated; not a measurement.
{"formula": "GaAl2Sb3", "space_group": "Cc", "property": "point defect", "of": {"defect": "Mg on Al's site", "site": ["Al", "4a", 0.0005, 0.4165, 1.0003]}, "method": {"name": "HSE06 supercell at one k-point, with the atoms held where r²SCAN+rVV10 left them after a search in PBEsol, and corrected for its size", "program": "VASP 6.6.1, with our DFT code for the band gap and the permittivities, and pydefect 0.10.1 for the correction", "known_error": "Only two deep acceptors' levels were checked, which were 0.06 and 0.13 eV deeper than measured."}, "notes": ["Charges from +1 to −1 were calculated, in a supercell of 48 atoms whose images lie 11.5 Å apart. There, at one mean-value k-point, away from Γ, VASP relaxed seven defect structures with PBEsol, and then, with r²SCAN+rVV10, the best at each charge that the defect held. A relaxation stops, often at its first step in the second functional, once it is predicted to gain under 4 meV more in the first or 8 meV in the second, and that gain is counted. One that runs out of steps may have up to 50 meV left. The size correction (after Kumagai and Oba) uses a static permittivity of 12.7 to 12.8 by axis. Of two sites it is on the one that is lowest at a charge of −1, by 0.01 eV in PBEsol. Its other charges were started only there, and on another site its levels may differ.", "Only the nearest neighbours are listed, so longer bonds may be left out.", "A shallow level's depth isn't the hybrid's own, since the model takes its mass and permittivity from the study in r²SCAN.", "The remaining notes are on the crystal's structure and ground state.", "The gap in r²SCAN+rVV10 is typically 20 to 30% too narrow, by our tests.", "With spin–orbit coupling a gap in r²SCAN+rVV10 is usually too narrow, so it needn't be nearer the real one than the gap without."], "caution": "Some of these results are doubtful; see the notes after them.", "values": {"host_band_gap_eV": 1.58, "stable_charges": [0, -1], "transition_levels": [{"charges": "0/-1", "above_valence_band_eV": 0.03, "below_conduction_band_eV": 1.56, "kind": "shallow acceptor"}]}, "structure": {"cell": {"a": 7.518, "b": 13.024, "c": 7.519, "beta": 109.38}, "sites": [["Ga", "4a", 0, 0.0828, 0], ["Al", "4a", -0.0003, 0.2496, 0.5], ["Al", "4a", 0.0005, 0.4165, 1.0003], ["Sb", "4a", 0.1244, 0.0826, 0.3736], ["Sb", "4a", 0.1244, 0.2489, 0.8752], ["Sb", "4a", 0.1266, 0.4166, 0.3756]], "relaxed_in": "r²SCAN+rVV10", "starting_structure": "a calculated one from the Alexandria database"}, "ground_state": {"method": "r²SCAN+rVV10", "program": "our DFT code", "energy_above_hull_meV_per_atom": 3, "magnetic_order": "none"}, "notes_on_the_results": {"notes": ["VASP then ran HSE06 on two of the defect's structures and on the perfect cell, with the atoms held. Those are the states that were stable in r²SCAN or might become so, and the hybrid hasn't tested any other charge. The valence-band top is the perfect cell's highest level, moved by r²SCAN's step from its k-point to the true top, and the gap of 1.6 eV is HSE06's by our DFT code. These values leave out spin–orbit coupling, which narrows the ground state's gap by 0.21 eV.", "As the Fermi level rises through the gap, the defect's charge goes from 0 to −1. (0/−1) is shallow: no deeper state of its hole was found, and a hydrogen-like model with a calculated band mass of 0.34 free-electron masses binds it by roughly 0.029 eV. No positive state was found to be stable in the gap.", "Counting from the valence-band top, the study from r²SCAN+rVV10's energies, in the same gap, has (0/−1) shallow, about 0.029 eV from the valence-band top by a hydrogen-like model.", "At a charge of −1, it has 4 Sb at 2.73 Å, where Al had 4 Sb at 2.66 Å.", "In HSE06 some of the charge is in a band at a charge of 0, so that state is left out.", "These further numbers aren't settled. A state at a charge of 0 isn't counted, since some of the charge is in a band. If it is counted, then by HSE06's own states, at 0 and −1, (0/−1) lies 0.18 eV above the valence-band top. The energy of so spread a hole depends on the cell. At its one k-point, the perfect crystal's highest filled level lies 0.12 eV below the valence-band top, and the hole gains up to 0.09 eV by exchange with itself."]}, "run_times": {"this_property": ["Our DFT code, r²SCAN single point, 2 runs (12 atoms): 10 s (3×3×3 k-mesh) and 43 s (5×5×5 k-mesh) on 4 vCPUs.", "Our DFT code, r²SCAN single point with band energies (12 atoms, 3×3×3 k-mesh, bands at 76 k-points): 12 s on 16 vCPUs (Intel Xeon).", "Our DFT code, r²SCAN single point with band energies, 4 runs (12 atoms): from 11 s (3×3×3 k-mesh, bands at 9 k-points) to 20 s (4×4×4 k-mesh, bands at 4 k-points) on 4 vCPUs (AMD EPYC), summing to 67 s.", "Our DFT code, HSE06 single point with band energies (12 atoms, 36 k-points, bands at 2 k-points): 2.2 min on 16 vCPUs (AMD EPYC).", "Our DFT code, r²SCAN DFPT Γ-point phonons, permittivity and Born charges with their ground state (12 atoms, 4×4×4 k-mesh, 6×6×6 k-mesh for the density and further k-points of its own for the field's response): 4.3 min on 16 vCPUs (AMD EPYC).", "pydefect, finite-size charge corrections, 7 runs: 2 to 3 s each on 4 vCPUs (Intel Xeon), summing to 15 s.", "Its runs, timed or not, include those on the perfect crystal, and the semilocal search for the defect's structures."]}}